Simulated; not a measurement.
{"formula": "NiPS3", "space_group": "C2/m", "property": "relaxed structure and ground state", "method": {"name": "HSEsol", "program": "dft", "in_general": "The crystal is relaxed with density functional theory in a plane-wave PAW code, using HSEsol, a hybrid of PBEsol with a quarter of exact exchange at short range, with spin. DFT starts from a learned potential's guess (PET-MAD or PET-OMat) where that lies near the starting structure, and from the starting structure too where the guess goes far. A few collinear magnetic orders are tried wherever a moment survives, and the relaxation keeps the starting symmetry unless such an order lowers it. All this is at 0 K, for perfectly ordered crystals, without zero-point energy, spin–orbit coupling, a Hubbard U or long-range dispersion forces. Here r²SCAN relaxes each crystal first and searches its magnetic orders. HSEsol then relaxes it again on a coarser k-mesh, and its energy is corrected to the usual mesh by the change that r²SCAN shows between the two. In HSE06, where we tested it, that leaves an error of about 2 meV per atom in an insulator, and up to 20 in a metal. Where both functionals give a crystal no moments and a gap of over 0.15 eV, and r²SCAN shows that the coarser mesh displaces its structure, that is corrected in the same way.", "caveats": ["Elemental Ni's magnetic order and energy are in doubt, since its d orbitals have several states. In our tests in HSE06, a ferromagnet of lower symmetry lay 0.05 eV per atom below the cubic one that was compared.", "HSEsol keeps HSE06's screening length, which HSE06's authors chose partly by its agreement with 13 solids' measured band gaps, and this crystal may have been among them."]}, "notes": ["Elemental Ni's magnetic order and energy are in doubt, since its d orbitals have several states. In our tests in HSE06, a ferromagnet of lower symmetry lay 0.05 eV per atom below the cubic one that was compared."], "values": {"volume_Å3_per_atom": 19.03, "density_g_per_cm3": 3.24, "formation_energy_eV_per_atom": -0.551, "band_gap_eV": 2.87, "least_direct_gap_eV": 2.98, "magnetic_order": "antiferromagnetic", "net_spin_moment_μB_per_formula_unit": 0.0, "largest_atomic_spin_moment_μB": 1.51}, "structure": {"cell": {"a": 5.777, "b": 10.006, "c": 6.871, "beta": 106.66}, "sites": [["Ni", "4g", 0, 0.167, 0], ["P", "4i", 0.4439, 0, 0.8372], ["S", "4i", 0.2377, 0, 0.2317], ["S", "8j", 0.2501, 0.3292, 0.2317]], "relaxed_in": "HSEsol", "starting_structure": "a calculated one from the Materials Project", "before_relaxation": {"space_group": "C2/m", "cell": {"a": 5.82, "b": 10.084, "c": 6.896, "beta": 106.22}, "sites": [["Ni", "4g", 0, 0.1669, 0], ["P", "4i", 0.4448, 0, 0.8351], ["S", "4i", 0.2305, 0, 0.2293], ["S", "8j", 0.2492, 0.3271, 0.2292]]}}, "notes_on_the_results": {"notes": ["Relaxed NiPS₃: space group C2/m, 10 atoms in the primitive cell, 19.03 Å³ per atom, 3.24 g/cm³", "Neighbours: Ni has 6 S at 2.44 Å [NiS₆ octahedron, angles 85 to 96°]. P has 3 S (2 at 2.02 and 1 at 2.03 Å) and 1 P at 2.14 Å. S1 has 1 P at 2.03 Å and 2 Ni at 2.44 Å. S2 has 1 P at 2.02 Å and 2 Ni at 2.44 Å. The shortest Ni–Ni distance is 3.33 Å.", "The strongest bonds, judged by their lengths, form layers, and the shortest contact between those is S–S at 3.98 Å.", "Formation energy: −0.551 eV per atom, from ferromagnetic fcc Ni (space group Fm-3m), black P (space group Cmce; measured enthalpies usually start from red P or else from white P, which lies higher) and orthorhombic S₈ (space group Fddd).", "Magnetism: antiferromagnetic, with no net moment. Spins are opposed in 1/3 of the Ni–Ni pairs at 3.34 Å. The spins form (110) layers 1.6 to 3.2 Å apart, two up and two down. The moments within atomic spheres, whose radii are about 0.4 of each atom's shortest bond and so grow with it, are Ni ±1.51; S1 ±0.06; S2 ±0.07 and 0.00 μB. r²SCAN searched the magnetic orders from 13 collinear starts, and its best with opposed spins was then relaxed in HSEsol, as were parallel spins. In HSEsol it lies 38 meV per Ni below them. In r²SCAN itself, the best order with opposed spins lies 54 meV per Ni below parallel spins.", "r²SCAN had relaxed the crystal to 19.47 Å³ per atom.", "Band gap (HSEsol): 2.87 eV, indirect. The least direct gap is 2.98 eV. That is in the zone of the magnetic cell, which is twice as large as the crystal's primitive cell and folds its bands. On this structure r²SCAN's gap is 1.61 eV, and its least direct gap is 1.73 eV."]}, "run_times": {"this_calculation": ["r²SCAN single point, 20 runs: from 5 s (10 atoms, 32 k-points, light settings) to 37 s (20 atoms, 18 k-points, spin-polarised, light settings) on 4 vCPUs, summing to 4.5 min.", "r²SCAN single point, 2 runs (spin-polarised): 12 s (10 atoms, 192 k-points) and 21 s (20 atoms, 120 k-points) on 16 vCPUs.", "r²SCAN relaxation, 4 runs (spin-polarised): from 12 s (20 atoms, 24 k-points, 7 steps) to 27 s (10 atoms, 48 k-points, 8 steps) on 16 vCPUs, summing to 76 s.", "HSEsol single point, 4 runs (spin-polarised): from 1.8 min (10 atoms, 36 k-points) to 9.2 min (20 atoms, 18 k-points) on 16 vCPUs, summing to 19 min.", "PBEsol+U single point, 2 runs (spin-polarised): 8 s (10 atoms, 18 k-points) and 11 s (20 atoms, 8 k-points) on 4 vCPUs (Intel Xeon).", "HSEsol relaxation, 2 runs (spin-polarised): 6.5 min (10 atoms, 36 k-points, 7 steps) and 38 min (20 atoms, 18 k-points, 6 steps) on 16 vCPUs.", "r²SCAN single point with band energies, 3 runs (20 atoms, 120 k-points, spin-polarised): from 25 s (bands at 15 k-points) to 32 s (bands at 99 k-points) on 16 vCPUs (Intel Xeon), summing to 85 s.", "HSEsol single point with band energies (20 atoms, 18 k-points, bands at 5 k-points, spin-polarised): 6.7 min on 16 vCPUs (Intel Xeon).", "Together these used 20 vCPU-hours."]}}